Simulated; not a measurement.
{"formula": "K4MnAs2S8", "space_group": "P2/c", "property": "relaxed structure and formation energy", "method": {"name": "r²SCAN+rVV10", "program": "dft"}, "notes": ["A learned potential took the relaxation's first steps, and DFT finished it. No distortion of lower symmetry was looked for, except any that an order of spins or orbitals brings, so the crystal may be unstable against one.", "The hull is built from a list of measured and predicted phases of these elements, in the same method. Most of those were relaxed by a learned potential and then loosely by DFT, which in a few left the potential's cell as it was.", "In our tests the cohesive energies of 22 transition metals missed by 0.4 eV per atom on average, and a compound carries its elements' errors in proportion.", "A label such as K1 counts that element's sites, in the structure's order.", "Our list of phases has no other structure of this formula, so none was compared.", "Its gap is called direct or indirect in the zone of the magnetic cell, which is twice as large as the crystal's primitive cell and folds its bands.", "Without a U, the gap in r²SCAN+rVV10 of a compound with moments on an open d shell can be several times too narrow.", "r²SCAN+rVV10 can choose the wrong magnetic order, or give one to a crystal that really has none."], "values": {"formation_energy_eV_per_atom": -0.92, "energy_above_hull_meV_per_atom": 13, "cohesive_energy_eV_per_atom": 3.45, "band_gap_eV": 1.87, "gap_is_direct": true, "least_direct_gap_eV": 1.87, "density_g_per_cm3": 2.61, "volume_Å3_per_atom": 26.16, "magnetic_order": "antiferromagnetic", "kind_of_order_is_decided_in_this_method": true, "net_moment_μB_per_formula_unit": 0.0, "dimensions_of_bonding": 3, "is_polar": false, "nearest_neighbours_Å": {"As–S": 2.13, "Mn–S": 2.55, "K–S": 3.11}, "neighbours": {"K1": "6 S (2 at 3.14, 2 at 3.17 and 2 at 3.24 Å)", "K2": "6 S (2 at 3.23, 2 at 3.31 and 2 at 3.52 Å)", "K3 and K5": "8 S at 3.11 to 3.63 Å [more S from 4.20 Å]", "K4": "7 S at 3.11 to 3.52 Å", "Mn": "6 S at 2.55 to 2.77 Å [MnS₆ octahedron, angles 80 to 104°]", "As1 and As2": "4 S at 2.13 to 2.21 Å [AsS₄ tetrahedron, angles 102 to 116°]", "S1 and S3": "1 As at 2.18 to 2.20 Å, 1 Mn at 2.60 to 2.64 Å (As–S–Mn 86 to 89°) and 4 K at 3.17 to 3.52 Å", "S2 and S7": "1 As at 2.17 to 2.19 Å, 1 Mn at 2.55 to 2.57 Å (As–S–Mn 88 to 92°) and 3 K at 3.25 to 3.50 Å", "S4": "1 As at 2.21 Å, 2 Mn at 2.72 and 2.77 Å and 3 K (1 at 3.31, 1 at 3.52 and 1 at 3.63 Å)", "S5, S6 and S8": "1 As at 2.13 to 2.14 Å and 4 K at 3.11 to 3.47 Å"}, "shortest_distances_of_other_pairs_Å": {"K–As": 3.63, "K–K": 3.77}, "lowest_mixture_of_other_formulas": [{"formula": "K3AsS4", "space_group": "Pnma", "share_of_atoms": 0.533, "formation_energy_eV_per_atom": -1.056, "structure_is_from": "the Materials Project"}, {"formula": "KAsS2", "space_group": "Cc", "share_of_atoms": 0.267, "formation_energy_eV_per_atom": -0.784, "structure_is_by_analogy": true}, {"formula": "MnS2", "space_group": "P-3m1", "share_of_atoms": 0.2, "formation_energy_eV_per_atom": -0.8, "structure_is_by_analogy": true}], "energy_above_that_mixture_meV_per_atom": 13}, "measured": ["Measured at an unlisted temperature: a = 9.182 Å, b = 8.587 Å, c = 21.597 Å and β = 109.96° (Iyer and Kanatzidis, Inorganic Chemistry, 2004; COD 4311127). The relaxed volume is 1.9% smaller. In the measured cell, the relaxed fractional coordinates put every atom within 0.06 Å of its measured place.", "Measured: volume 26.67 Å³/atom (293 K, diffraction)."], "structure": {"cell": {"a": 9.111, "b": 8.532, "c": 21.492, "beta": 110.01}, "sites": [["K", "2e", 0, 0.0914, 0.25], ["K", "2e", 0, 0.6207, 0.25], ["K", "4g", 0.2689, 0.3826, 0.985], ["K", "4g", 0.2954, 0.396, 0.1639], ["K", "4g", 0.4727, 0.1143, 0.8664], ["Mn", "4g", 0.1265, 0.1296, 0.4582], ["As", "4g", 0.1187, 0.1641, 0.6145], ["As", "4g", 0.3261, 0.3114, 0.3757], ["S", "4g", 0.0808, 0.3504, 0.3672], ["S", "4g", 0.1001, 0.3384, 0.5387], ["S", "4g", 0.1121, 0.1106, 0.882], ["S", "4g", 0.1786, 0.0503, 0.0709], ["S", "4g", 0.2805, 0.2342, 0.7082], ["S", "4g", 0.3512, 0.1965, 0.2912], ["S", "4g", 0.4104, 0.1588, 0.4626], ["S", "4g", 0.4534, 0.4723, 0.8924]], "relaxed_in": "r²SCAN+rVV10", "before_relaxation": {"source": "a measured one from the Crystallography Open Database", "space_group": "P2/c", "cell": {"a": 9.182, "b": 8.587, "c": 21.597, "beta": 109.96}, "sites": [["K", "2e", 0, 0.0886, 0.25], ["K", "2e", 0, 0.6191, 0.25], ["K", "4g", 0.2712, 0.3854, 0.9845], ["K", "4g", 0.2952, 0.3951, 0.1651], ["K", "4g", 0.471, 0.1163, 0.8652], ["Mn", "4g", 0.1272, 0.1299, 0.4582], ["As", "4g", 0.1172, 0.1651, 0.6138], ["As", "4g", 0.3249, 0.3093, 0.3747], ["S", "4g", 0.083, 0.3493, 0.3664], ["S", "4g", 0.0972, 0.339, 0.5389], ["S", "4g", 0.1103, 0.112, 0.8818], ["S", "4g", 0.1793, 0.0467, 0.0713], ["S", "4g", 0.2775, 0.2353, 0.7067], ["S", "4g", 0.3475, 0.1936, 0.2908], ["S", "4g", 0.4105, 0.1607, 0.4614], ["S", "4g", 0.4516, 0.476, 0.8903]]}}, "notes_on_the_results": {"notes": ["Through its 6 S, Mn shares edges with 1 Mn and 3 As. Through its 4 S, As1 shares edges with 2 Mn. Through its 4 S, As2 shares an edge with 1 Mn. That count leaves out K.", "The formation energy is relative to bcc K, antiferromagnetic δ-Mn (lower in r²SCAN+rVV10 than its usual form), grey As and orthorhombic S₈.", "The relaxed crystal is itself among the listed phases, one from the Materials Project, and the Materials Project or the COD lists a sample in its space group."], "on_the_method": {"known_error": "On compounds with a large volume per atom in our tests, it missed measured formation enthalpies by 0.06 eV per atom and volumes by 1.7% on average. Its competing phases and elements may have used any of our builds. Put on one zero, their energies agreed within 0.13 meV per atom in nine of ten, but about one magnetic run in fifty ended in another state."}}, "run_times": {"relaxation_and_ground_state": ["The learned potential PET-OMat, first guess at the structure, which DFT may not use (60 atoms): 15 s on 4 vCPUs (AMD EPYC).", "r²SCAN+rVV10 single point, 23 runs (spin-polarised): from 15 s (60 atoms, 9 k-points) to 91 s (120 atoms, 4 k-points, light settings) on 16 vCPUs, summing to 14 min.", "r²SCAN+rVV10 relaxation (60 atoms, 9 k-points, spin-polarised, 6 steps): 58 s on 16 vCPUs (AMD EPYC).", "r²SCAN+rVV10 single point with band energies, 2 runs (120 atoms, 12 k-points, spin-polarised): 3.7 min (bands at 31 k-points) and 15 min (bands at 38 k-points) on 16 vCPUs.", "Together these used 8.9 vCPU-hours."]}}